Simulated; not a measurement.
{"title": "HF splitting its H–F bond over GeF₂ and O, with H₂O as the proton's relay, on fluorinated rutile GeO₂(110), with 5.6 terminal F and 5.6 bridging F per nm², at site 2", "sort": "a cation's further halogenation", "process": "chemical etching, by neutral molecules or atoms in a vacuum, with no ions, light or solvent", "equation": "*GeF₂ + *O + HF(g) + H₂O(g) → *GeF₂–F + *O–H + H₂O(g)", "notation": "A star marks an atom that is bound to the rest of the solid, a dot a dangling bond, and (g) one molecule or atom in the gas. A cation is written with every halogen that touches it, shared ones included, and without its other anions, so that isn't its valence.", "surface": "fluorinated rutile GeO₂(110), with 5.6 terminal F and 5.6 bridging F per nm².", "molecules": ["HF, hydrogen fluoride", "H₂O, water"], "series": [{"series": "A molecule parts over two of the surface's atoms (the etchant: HF; the surface: fluorinated rutile GeO₂(110), with 5.6 terminal F and 5.6 bridging F per nm²; the site: 2; the cation's halogens: F₂; the atoms to which its halves are drawn: Ge and O)", "what_changes": "the proton's relay", "here": "H₂O"}, {"series": "A molecule parts over two of the surface's atoms (the etchant: HF; the proton's relay: H₂O; the cation's halogens: F₂; the atoms to which its halves are drawn: a cation and O)", "what_changes": "the surface and its site", "here": "fluorinated rutile GeO₂(110), with 5.6 terminal F and 5.6 bridging F per nm²; site 2, Ge and O"}], "method": {"slab": "The slab was cut from the bulk crystal, with 4 trilayers, of which the lowest 2 are held. Some of the top layer's O were each exchanged for two F, at places that were sought with the learned potential PET-MAD and ranked in r²SCAN+rVV10. Its back has the same ending, which is held too. For this record DFT relaxed all but the 78 held atoms of the slab's 156 (Ge₄₈O₈₄F₂₄), in a periodic cell of 10.62 by 10.62 Å at 72° (1.07 nm²) that is 30 Å high. The cell's sides and the held atoms' places were set beforehand, with our DFT code, another plane-wave PAW code.", "dft": "Plane-wave PAW DFT in VASP 6.6.1, with a cutoff of 500 eV, the Γ point alone, Gaussian smearing of 0.01 eV and a dipole correction. Each gas is one molecule in a box, at the same cutoff. The PAW datasets are VASP's F_GW_new, Ge_d, H_GW and O_GW_new, whose projectors are applied in real space on slabs. Structures were converged on r²SCAN+rVV10's own forces, to 0.03 eV/Å unless a doubt says otherwise, by our optimiser, in which a learned potential only chooses the next point. Each energy is then a single point from a fresh start, with its total moment held at a whole number. Where a closed shell on a slab had orbitals that polarise easily, or a narrow gap, a start with opposed moments was tried too, and a triplet if that won, if the gap was narrow or, in r²SCAN+rVV10, if one atom had filled and empty levels close together. A molecule with a small gap was tried at other total moments. Other methods began from r²SCAN+rVV10's moments, and on a slab kept an open shell's total. The lowest state is given, and that search can miss a lower one. The values in HSE06-D3(BJ), rev-vdW-DF2 and RPBE are such single points on r²SCAN+rVV10's structures, and not those methods' own minima or saddles. RPBE has no dispersion term, so can put a state that dispersion binds, as it does a large adsorbed molecule, far too high. Short launches in RPBE start each run, seed its spins, and print the charges of r²SCAN+rVV10's orbitals, which they then hold still. Their energies and forces, of which VASP can warn, aren't used. HSE06's exact exchange is on VASP's coarser grid (PRECFOCK = Fast), which by an estimate puts about 1% of such cases off by 0.02 to 0.05 eV, or over 10% of a small value.", "search": "Paths were searched with the potential PET-MAD (PET-MAD-S 1.6, learned from r²SCAN without spin), with D3(BJ) added. From 4 choices of reacting atoms it relaxed 172 poses with the bonds half made, tried to climb from 25 of them to saddles, and drove the bonds from 42 other starts, and found 6 paths, repeats included. 2 of the lowest paths were then tried in DFT. The record gives one that runs downhill from the gas if there is one, and otherwise the lowest, preferring those without side reactions. Each saddle has a negative curvature in DFT, and was followed down on both sides. A lower path, or another reaction altogether, may exist. Any barrier between the gas and the path's start wasn't searched for in DFT. Beside those counts, a second search from 30 new starts, with another learned potential, offered DFT one further path. The path that is given came from it. The lowest product was also sought by a second search, from new starts.", "zero_point_terms": "They are harmonic, from the vibrations of 14 atoms at and around the reacting bonds, with all the others held. DFT's are from central differences of 0.03 Å, which soften the turning of an X–H, so that a free H₂'s or HF's reads up to about 200i cm⁻¹. "}, "known_errors": ["This sort of step hasn't been checked against measurements. Where 17 saddles from the same search were set against experiments, mostly for small molecules on silicon and metals, r²SCAN+rVV10's energy from the gas was off by 0.38 eV on average (70% of their mean size), and too low in 16. These checks, and any counts of repeated searches, are from calculations in our DFT code, another code. The quickest 26 of 28 steps that were searched afresh in both codes had the same sort of outcome, though in one a search found only a part of the path. Their r²SCAN+rVV10 barriers and other energies differed by a mean 0.018 eV (under 2%), and by at most 0.05 eV but for two reaction energies (0.13 and 0.28 eV), whose searches probably found different products. The other 2 weren't compared.", "In a random 44 steps with a whole barrier, a harder search from another seed moved that by a mean 0.04 eV (3%), and lowered no highest saddle by over 0.05 eV, but in two it found only a barrier 0.3 or 0.5 eV (5 or 48%) higher. Of eight with a partial or stray path, it lowered one by 1.05 eV (75% of those barriers' mean). Of 11 with no barrier, it gave a saddle in one. ", "Energies are electronic ones, extrapolated to no smearing, with no zero-point, thermal or entropy terms and no spin–orbit coupling. They hold for this slab and coverage, and the slab's size wasn't varied for this case."], "doubts": ["Binding on this face changes with the number of layers. On the bare slab, split water is bound about 0.1 eV (7%) more weakly than with five or six.", "Some of these results are doubtful; see the notes after them."], "reacting_bonds": {"mechanism_searched": "The molecule's F goes to Ge. Its H goes to O. The proton goes by way of H₂O, which takes it and gives up one of its own.", "site_and_mechanism": "over two bonded atoms", "bonds_to_form": ["Ge121–F157", "O159–H158", "O133–H160"], "bonds_to_break": ["F157–H158", "O159–H160"], "bonds_free_to_break_or_stay": ["Ge121–O133"]}, "outcome": "One saddle was found on the path. After that the atoms had to be dragged into the product's bonding, and fell out of it when they were let go, so the path's end is no minimum. The path's end lies 1.61 eV above the saddle, so the whole step needs more than its barrier. The step's largest rise is from the path's start to the products apart.", "values": [{"quantity": "barrier, for a part of the step", "definition": "The energy of the saddle less that of the path's start.", "eV": {"r²SCAN+rVV10": 0.4, "HSE06-D3(BJ)": 0.56, "rev-vdW-DF2": 0.49, "RPBE": 0.92}, "agreement": "The slab's 3 methods with dispersion span 0.16 eV, or 40% of r²SCAN+rVV10's value.", "zero_point_term_to_add_eV": {"r²SCAN+rVV10": 0.0}}, {"quantity": "saddle's energy from the gas, for a part of the step", "definition": "The energy of the saddle less that of the reactants apart. It's negative where the saddle lies below the gas's level.", "eV": {"r²SCAN+rVV10": -0.54, "HSE06-D3(BJ)": -0.26, "rev-vdW-DF2": -0.32, "RPBE": 0.57}, "agreement": "The slab's 3 methods with dispersion agree on the sign, and span 0.28 eV, or 52% of r²SCAN+rVV10's value. RPBE, without dispersion, has the opposite sign to r²SCAN+rVV10.", "zero_point_term_to_add_eV": {"r²SCAN+rVV10": 0.16}}, {"quantity": "largest rise, with further reactions", "definition": "Each method's own largest rise from one state to a later one, between the reactants and the products, among the states that it calculated. In r²SCAN+rVV10 it's from the path's start to the products apart. It isn't that of the equation as written, since other bonds have changed too (in the surface after the step, Ge121–F145 parted).", "eV": {"r²SCAN+rVV10": 2.22, "HSE06-D3(BJ)": 2.13, "rev-vdW-DF2": 2.35, "RPBE": 2.47}, "agreement": "The slab's 3 methods with dispersion span 0.22 eV, or 10% of r²SCAN+rVV10's value.", "zero_point_term_to_add_eV": {"r²SCAN+rVV10": -0.02}}, {"quantity": "adsorption energy", "definition": "The energy of the path's start less that of the reactants apart. It's negative where the gas binds, before it reacts. Only places near the reacting sites were searched.", "eV": {"r²SCAN+rVV10": -0.94, "HSE06-D3(BJ)": -0.83, "rev-vdW-DF2": -0.81, "RPBE": -0.35}, "agreement": "The slab's 3 methods with dispersion agree on the sign, and span 0.13 eV, or 14% of r²SCAN+rVV10's value. RPBE, without dispersion, has the same sign as r²SCAN+rVV10.", "zero_point_term_to_add_eV": {"r²SCAN+rVV10": 0.16}}, {"quantity": "reaction energy, with further reactions", "definition": "The energy of the products apart less that of the reactants apart. It's negative where the step releases energy. The surface after was relaxed from this path's end, and may not be in its lowest form. It isn't that of the equation as written, since other bonds have changed too (in the surface after the step, Ge121–F145 parted).", "eV": {"r²SCAN+rVV10": 1.29, "HSE06-D3(BJ)": 1.3, "rev-vdW-DF2": 1.54, "RPBE": 2.12}, "agreement": "The slab's 3 methods with dispersion agree on the sign, and span 0.25 eV, or 19% of r²SCAN+rVV10's value. RPBE, without dispersion, has the same sign as r²SCAN+rVV10.", "zero_point_term_to_add_eV": {"r²SCAN+rVV10": 0.15}}], "notes": ["Where two minima follow each other on the path, the saddle between them wasn't located. They can differ in conformation or in bonding.", "No rate is given, since the barrier or the vibrations that were calculated don't support one."], "states": {"about": "All of these are r²SCAN+rVV10's, unless a key names another method. An atom's number is its place in the cell, and a bonded neighbour is any atom within about 1.3 times the sum of the covalent radii, which at a saddle can be a mere contact. Energies count from the surface before the step, with any arriving gas far away. An imaginary wavenumber is from DFT's curvature along a direction that the optimiser's model gave, so its size is roughly a lower limit. Stiff vibrations are the harmonic ones above 1300 cm⁻¹, of the atoms around the reacting bonds alone. A slab's gap and edges are those of the whole thin slab at its k-points, surface states and underside included, so they aren't the material's own. Where a molecule has no bound empty level, its LUMO is a state of its box. The dipole is the whole cell's, and is positive where its positive end is on top. Bader's charges are from VASP's smooth valence density, in basins that critic2 found, and in tests lay up to 0.23 e from those of our DFT code (about 6% of Si's, and 10% of H's). ", "in_order": [{"state": "the surface before the step", "is": "a minimum", "lengths_Å": {"Ge121–O133": 1.86}, "bonded_neighbours_Å": {"Ge121": "O115 1.84, O117 1.84, O133 1.86, O128 1.86, F147 1.92, F145 1.92", "O133": "Ge121 1.86, Ge139 1.91, Ge143 1.91"}, "bader_charges_e": {"Ge121": 2.63, "O133": -1.28}, "gap_eV": {"r²SCAN+rVV10": 2.75, "HSE06-D3(BJ)": 4.05}, "band_edges_from_the_vacuum_eV": {"r²SCAN+rVV10": {"highest_filled": -9.76, "lowest_empty": -7.01}, "HSE06-D3(BJ)": {"highest_filled": -10.79, "lowest_empty": -6.74}}, "dipole_e_Å": -0.02}, {"state": "the first arriving gas", "is": "a molecule of HF", "lengths_Å": {"F157–H158": 0.92}, "stiff_vibrations_per_cm": [4055], "bonded_neighbours_Å": {"F157": "H158 0.92", "H158": "F157 0.92"}, "bader_charges_e": {"F157": -0.77, "H158": 0.77}, "homo_lumo_gap_eV": {"r²SCAN+rVV10": 9.72, "HSE06-D3(BJ)": 10.73}}, {"state": "the second arriving gas", "is": "a molecule of H₂O", "lengths_Å": {"O159–H160": 0.96}, "stiff_vibrations_per_cm": [1629, 3778, 3882], "bonded_neighbours_Å": {"O159": "H160 0.96, H161 0.96", "H160": "O159 0.96"}, "bader_charges_e": {"O159": -1.25, "H160": 0.62}, "homo_lumo_gap_eV": {"r²SCAN+rVV10": 7.19, "HSE06-D3(BJ)": 7.95}}, {"state": "the path's start", "is": "a minimum", "energy_eV": -0.94, "lengths_Å": {"Ge121–F157": 3.38, "O159–H158": 1.57, "O133–H160": 3.61, "F157–H158": 0.96, "O159–H160": 0.97, "Ge121–O133": 1.87}, "stiff_vibrations_per_cm": [1653, 3163, 3732, 3793], "bonded_neighbours_Å": {"Ge121": "O115 1.85, O117 1.85, O128 1.86, O133 1.87, F147 1.92, F145 1.92", "O133": "Ge121 1.87, Ge139 1.91, Ge143 1.91", "F157": "H158 0.96", "H158": "F157 0.96", "O159": "H160 0.97, H161 0.97", "H160": "O159 0.97"}, "bader_charges_e": {"Ge121": 2.63, "O133": -1.27, "F157": -0.81, "H158": 0.77, "O159": -1.26, "H160": 0.66, "sum over the atoms from the gas": 0.01}, "gap_eV": {"r²SCAN+rVV10": 1.66, "HSE06-D3(BJ)": 2.98}, "dipole_e_Å": -0.16}, {"state": "the saddle", "is": "a saddle", "energy_eV": -0.54, "lengths_Å": {"Ge121–F157": 2.21, "O159–H158": 1.26, "O133–H160": 3.08, "F157–H158": 1.1, "O159–H160": 0.98, "Ge121–O133": 1.87}, "angles_deg": {"H158–F157–Ge121": 109, "O133–Ge121–F157": 103, "F157–H158–O159": 175, "H160–O159–H158": 108, "O159–H160–O133": 96, "Ge121–O133–H160": 93}, "stiff_vibrations_per_cm": [1316, 1467, 1514, 1689, 3586, 3592], "bonded_neighbours_Å": {"Ge121": "O128 1.83, O133 1.87, O115 1.94, O117 1.94, F147 2.03, F145 2.03, F157 2.21", "O133": "Ge121 1.87, Ge143 1.93, Ge139 1.93", "F157": "H158 1.10, Ge121 2.21", "H158": "F157 1.10, O159 1.26", "H160": "O159 0.98"}, "bader_charges_e": {"Ge121": 2.58, "O133": -1.26, "F157": -0.72, "H158": 0.72, "O159": -1.3, "H160": 0.7}, "gap_eV": {"r²SCAN+rVV10": 2.75, "HSE06-D3(BJ)": 4.04}, "dipole_e_Å": 0.29}, {"state": "intermediate 1", "is": "a minimum", "energy_eV": -0.93, "lengths_Å": {"Ge121–F157": 1.75, "O159–H158": 1.0, "O133–H160": 2.87, "F157–H158": 1.55, "O159–H160": 1.01, "Ge121–O133": 1.92}, "other_bonds_since_the_reactants": "Ge121–F145 and Ge121–F147 parted"}, {"state": "the path's end", "is": "no minimum, but the point to which the atoms were dragged", "energy_eV": 1.07, "lengths_Å": {"Ge121–F157": 1.71, "O159–H158": 0.96, "O133–H160": 1.0, "F157–H158": 3.14, "O159–H160": 2.82, "Ge121–O133": 2.03}, "other_bonds_since_the_reactants": "Ge121–F145 parted"}, {"state": "the surface after the step", "is": "a minimum", "lengths_Å": {"Ge121–F157": 1.71, "O133–H160": 1.0, "Ge121–O133": 2.03}, "stiff_vibrations_per_cm": [3322], "bonded_neighbours_Å": {"Ge121": "F157 1.71, F147 2.30, O128 1.81, O115 1.81, O117 1.82, O133 2.03", "F157": "Ge121 1.71", "H160": "O133 1.00"}, "bader_charges_e": {"Ge121": 2.58, "O133": -1.32, "F157": -0.65, "H160": 0.73}, "gap_eV": {"r²SCAN+rVV10": 2.82, "HSE06-D3(BJ)": 4.12}, "band_edges_from_the_vacuum_eV": {"r²SCAN+rVV10": {"highest_filled": -10.08, "lowest_empty": -7.26}, "HSE06-D3(BJ)": {"highest_filled": -11.13, "lowest_empty": -7.0}}, "dipole_e_Å": -0.21, "other_bonds_since_the_reactants": "Ge121–F145 parted"}, {"state": "the leaving gas", "is": "a molecule of H₂O", "lengths_Å": {"O159–H158": 0.96}, "stiff_vibrations_per_cm": [1630, 3778, 3882], "bonded_neighbours_Å": {"H158": "O159 0.96", "O159": "H158 0.96, H161 0.96"}, "bader_charges_e": {"H158": 0.63, "O159": -1.25}, "homo_lumo_gap_eV": {"r²SCAN+rVV10": 7.2, "HSE06-D3(BJ)": 7.96}}]}, "structures": {"about": "Positions in Å of the reacting groups and the atoms that hold them, with the vacuum along +z. The minima and saddles are r²SCAN+rVV10's. The slab is periodic in its plane, so two bonded atoms may be printed a cell apart."}, "notes_on_the_results": {"doubts": ["By intermediate 1, Ge121–F145 and Ge121–F147 parted too. The equation doesn't show that, and the energies include it."]}, "run_times": ["search for the step's paths with the learned potential PET-MAD and D3(BJ) (161 atoms): 14,085 s on 16 vCPUs (AMD EPYC).", "starts for a second search with the learned potential PET-MAD and D3(BJ) (161 atoms): 737 s on 8 vCPUs (AMD EPYC).", "searches for saddles and their ends with a learned potential, and not DFT (161 atoms): 85 s on one shared H100.", "single points on a second search's paths with the learned potential PET-MAD and D3(BJ) (161 atoms): 112 s on 4 vCPUs (AMD EPYC).", "r²SCAN+rVV10 relaxation in VASP, with the learned potential PET-MAD choosing the steps, 4 runs (156 to 161 atoms): 853 to 1,646 s each on 32 vCPUs (AMD EPYC, Intel Xeon).", "r²SCAN+rVV10 single point in VASP, after a rough start in RPBE, 8 runs (156 to 161 atoms): 515 to 903 s each on 32 vCPUs (AMD EPYC).", "r²SCAN+rVV10 relaxation of a molecule in VASP, with the learned potential PET-MAD choosing the steps, 3 runs (2 to 3 atoms): 79 to 141 s each on 8 vCPUs (AMD EPYC, Intel Xeon).", "r²SCAN+rVV10 single point of a molecule in VASP, after a rough start in RPBE, 3 runs (2 to 3 atoms): 91 to 103 s each on 8 vCPUs (AMD EPYC, Intel Xeon).", "r²SCAN+rVV10 search for saddles and their ends in VASP, with the learned potential PET-MAD choosing the steps (161 atoms): 45,632 s on 32 vCPUs (AMD EPYC).", "search for the lowest product with the learned potential PET-MAD and D3(BJ), 2 runs (158 to 161 atoms): 479 to 487 s each on 16 vCPUs (Intel Xeon).", "first guesses at the step's saddles with the learned potential PET-MAD and D3(BJ) (158 atoms): 281 s on 16 vCPUs (AMD EPYC).", "relaxations with a learned potential, and not DFT (158 atoms): 38 s on one shared H100.", "rev-vdW-DF2 single point of a molecule in VASP, after a rough start in RPBE, 3 runs (2 to 3 atoms): 32 to 38 s each on 8 vCPUs (AMD EPYC, Intel Xeon).", "RPBE single point of a molecule in VASP, after a rough start in RPBE, 3 runs (2 to 3 atoms): 18 to 20 s each on 8 vCPUs (AMD EPYC, Intel Xeon).", "HSE06-D3(BJ) single point of a molecule in VASP, after a rough start in RPBE, 3 runs (2 to 3 atoms): 24 to 30 s each on 8 vCPUs (AMD EPYC, Intel Xeon).", "rev-vdW-DF2 single point in VASP, after a rough start in RPBE, 4 runs (156 to 161 atoms): 651 to 848 s each on 16 vCPUs (AMD EPYC).", "RPBE single point in VASP, after a rough start in RPBE, 4 runs (156 to 161 atoms): 456 to 605 s each on 16 vCPUs (AMD EPYC).", "HSE06-D3(BJ) single point in VASP, after a rough start in RPBE, 4 runs (156 to 161 atoms): 1,336 to 2,255 s each on 32 vCPUs (AMD EPYC).", "r²SCAN+rVV10 force constants by finite differences in VASP, 4 runs (156 to 161 atoms): 11,465 to 35,447 s each on 32 vCPUs (AMD EPYC, Intel Xeon).", "r²SCAN+rVV10 force constants by finite differences in VASP, 3 runs (2 to 3 atoms): 263 to 425 s each on 8 vCPUs (AMD EPYC, Intel Xeon)."]}